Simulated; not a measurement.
{"formula": "LaMg4In2", "space_group": "P4_2/mnm", "property": "plasma frequency and Fermi velocity", "method": {"name": "r²SCAN", "program": "The DFT code and BoltzTraP2 26.3.1", "known_error": "In our tests on 28 metals, its plasma frequencies missed the measured ones by 13% in the median and were mostly too high, most of all in the magnets Fe and FeSn, at 1.7 and 2.6 times the measured."}, "notes": ["BoltzTraP2 interpolated the bands from 1008 irreducible k-points. The sums over the Fermi surface are at 300 K, without spin–orbit coupling. The plasma frequency is Drude's, unscreened. All electrons are taken to have one mean free path λ, which isn't calculated. Correlations that make electrons heavier are left out."], "structure": {"cell": {"a": 8.71, "c": 4.689}, "sites": [["La", "2a", 0, 0, 0], ["Mg", "8i", 0.1574, 0.595, 0], ["In", "4f", 0.2907, 0.2907, 0]], "relaxed_in": "r²SCAN", "starting_structure": "a calculated one from the Alexandria database"}, "values": {"plasma_frequency_eV": 3.44, "rms_fermi_velocity_1e5_m_per_s": 4.53, "resistivity_times_mean_free_path_1e-16_ohm_m2": 20.2, "lowest_plasma_frequency_eV": 3.43, "highest_plasma_frequency_eV": 3.48, "resistivity_times_mean_free_path_along_best_axis_1e-16_ohm_m2": 19.9, "resistivity_times_mean_free_path_along_worst_axis_1e-16_ohm_m2": 20.6}, "ground_state": {"method": "r²SCAN", "program": "dft", "energy_above_hull_meV_per_atom": 21, "magnetic_order": "none"}, "notes_on_the_results": {"notes": ["The plasma frequency is 3.43 eV in the ab plane and 3.48 along c, with a root mean square of 3.44. On their own k-mesh, these sums have 0.56 states per eV and atom at the Fermi level.", "The resistivity times λ is 19.9 × 10⁻¹⁶ Ω m² in the ab plane and 20.6 along c, with a harmonic mean of 20.2."]}, "run_times": {"this_property": ["r²SCAN single point with band energies, 9 runs (14 atoms, 160 k-points): from 10 s (bands at 36 k-points) to 52 s (bands at 1,008 k-points) on 16 vCPUs (AMD EPYC), summing to 3.5 min.", "BoltzTraP2, band interpolation and Boltzmann transport, 5 runs (14 atoms, 10 bands): from 3 s (74 irreducible k-points) to 9 s (1,008 irreducible k-points) on 4 vCPUs (AMD EPYC), summing to 25 s.", "Together these used 58 vCPU-minutes."]}}